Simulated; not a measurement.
{"formula": "C14H14N4", "space_group": "P-1", "property": "orbital make-up of the electronic states", "method": {"name": "r²SCAN+rVV10, with Löwdin's projections of the states", "program": "our DFT code", "known_error": "In our tests on 61 crystals, our DFT code and VASP agreed within 0.05 eV on a centre and 1 point on a share nine times in ten, but another choice of orbitals often changes a share by 10 to 60% of itself, and typically moves a centre by 0.1 eV, or by 0.3 for an early metal's d and 0.7 for a metal's p."}, "notes": ["Our DFT code projects the states on free atoms' orbitals, made orthogonal by Löwdin's method, and our own script averages over energy, so counts and shares are approximate.", "A shell's centre is the mean energy of the middle 80% of its filled states, over all its element's atoms, and its marks are the means around their 10% and 90% points. Its count includes its share of the bonds, so a formally empty shell has one too.", "What a shell has below the lowest energy that is counted, as in the 2s bands of N, O and F, is left out, so its count can be short.", "Energies are from the valence-band top, and states are counted down to −12 eV. A shell may have gaps between its marks, so its centre is a mean and needn't be a level. Weight in a distant band can pull a mark far out, and the centre too.", "The shares of the highest filled and the lowest empty state are means over any states that are degenerate with them. Those within 0.3 eV can differ, since a flatter band nearby can outweigh that state.", "The rest of the states lies in shells that aren't named, such as most elements' outer s, or in no orbital, as between the atoms.", "The remaining notes are on the crystal's structure and ground state.", "In a crystal of molecules, the gap in r²SCAN+rVV10 was typically 35 to 45% narrower than by G₀W₀ in our tests."], "values": {"filled_shells": {"C 2p": {"electrons_per_atom": 2.8, "centre_eV": -4.64, "lower_mark_eV": -9.3, "upper_mark_eV": -0.8}, "H 1s": {"electrons_per_atom": 0.7, "centre_eV": -5.25, "lower_mark_eV": -9.5, "upper_mark_eV": -1.4}, "N 2p": {"electrons_per_atom": 3.6, "centre_eV": -2.85, "lower_mark_eV": -8.5, "upper_mark_eV": -0.2}}, "shares_within_0.3_eV_of_the_valence_band_top_percent": {"N 2p": 56, "C 2p": 22, "H 1s": 9, "the rest": 13}, "shares_within_0.3_eV_of_the_conduction_band_bottom_percent": {"C 2p": 57, "N 2p": 38, "H 1s": 1, "the rest": 4}, "shares_of_the_highest_filled_state_percent": {"N 2p": 55, "C 2p": 27, "H 1s": 4, "the rest": 14}, "shares_of_the_lowest_empty_state_percent": {"C 2p": 61, "N 2p": 34, "H 1s": 1, "the rest": 4}}, "structure": {"cell": {"a": 5.901, "b": 6.817, "c": 7.754, "alpha": 100.88, "beta": 98.52, "gamma": 106.15}, "sites": [["C", "2i", 0.0058, 0.2663, 0.015], ["C", "2i", 0.0373, 0.1686, 0.7086], ["C", "2i", 0.1066, 0.3618, 0.2066], ["C", "2i", 0.1488, 0.2652, 0.8869], ["C", "2i", 0.2431, 0.8258, 0.0446], ["C", "2i", 0.3375, 0.9176, 0.2262], ["C", "2i", 0.4062, 0.5461, 0.4602], ["H", "2i", -0.0248, 0.3463, 0.2943], ["H", "2i", 0.1444, 0.1609, 0.6064], ["H", "2i", 0.2547, 0.5188, 0.5296], ["H", "2i", 0.3426, 0.3392, 0.925], ["H", "2i", 0.3614, 0.8226, 0.9501], ["H", "2i", 0.4895, 0.7164, 0.4835], ["H", "2i", 0.5311, 0.9892, 0.2772], ["N", "2i", 0.2016, 0.9233, 0.349], ["N", "2i", 0.3301, 0.4573, 0.2688]], "relaxed_in": "r²SCAN+rVV10", "starting_structure": "a measured one from the Crystallography Open Database"}, "ground_state": {"method": "r²SCAN+rVV10", "program": "our DFT code", "energy_above_hull_meV_per_atom": 230, "magnetic_order": "none"}, "run_times": {"this_property": ["Our DFT code, r²SCAN+rVV10 single point with density of states (32 atoms, 80 k-points, 720-point k-mesh for the density of states): 57 s on 16 vCPUs (AMD EPYC)."]}}